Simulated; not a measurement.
{"formula": "Sr9Sn3O2", "space_group": "P-3m1", "property": "electric field gradients and quadrupole couplings", "method": {"name": "r²SCAN", "program": "dft", "known_error": "In our tests on 74 crystals, 83 quadrupole couplings of various elements lay typically 10% from the measured ones, and within 25% four times in five, though small ones can be far off."}, "notes": ["The gradients are for atoms at rest. Vzz is the tensor's principal value of largest size. A coupling is the size of eQVzz/h, for the isotope's tabulated quadrupole moment Q (Stone, IAEA, INDC(NDS)-0833, 2021). A site's number counts its element's sites in the structure's order.", "Spin–orbit coupling is left out, which can move the gradients at and beside Sn. In our tests it moved some heavy elements' by next to nothing, and Bi's in Bi₂Se₃ by over half.", "The remaining notes are on the crystal's structure and ground state.", "The ground state's two gaps alone don't show whether spin–orbit coupling has inverted the bands."], "caution": "The crystal's structure or ground state is in some doubt; see the notes after the results.", "values": {"sites": {"Sr1": {"Vzz_1e21_V_per_m2": -6.07, "asymmetry": 0.07, "isotope": "87Sr", "quadrupole_coupling_size_MHz": 44.8, "highest_NQR_line_MHz": 7.46}, "Sr2": {"Vzz_1e21_V_per_m2": -5.38, "asymmetry": 0.06, "isotope": "87Sr", "quadrupole_coupling_size_MHz": 39.7, "highest_NQR_line_MHz": 6.62}, "Sn1": {"Vzz_1e21_V_per_m2": 0.186, "asymmetry": 0.0}, "Sn2": {"Vzz_1e21_V_per_m2": 0.056, "asymmetry": 0.0}, "O": {"Vzz_1e21_V_per_m2": 0.0}}}, "structure": {"cell": {"a": 7.385, "c": 9.053}, "sites": [["Sr", "3e", 0.5, 0, 0], ["Sr", "6i", 0.1709, 0.8291, 0.327], ["Sn", "1a", 0, 0, 0], ["Sn", "2d", "1/3", "2/3", 0.6682], ["O", "2d", "1/3", "2/3", 0.1629]], "relaxed_in": "r²SCAN", "starting_structure": "a calculated one from the Alexandria database"}, "ground_state": {"method": "r²SCAN", "program": "dft", "energy_above_hull_meV_per_atom": 49, "magnetic_order": "none"}, "notes_on_the_results": {"notes": ["At O, Vzz is under 0.005 in size, and is counted as zero.", "The remaining notes are on the crystal's structure and ground state.", "In r²SCAN, a gap as narrow as this crystal's is often half the real one, or less."]}, "run_times": {"this_property": ["r²SCAN single point with electric field gradients (14 atoms, 100 k-points): 14 s on 4 vCPUs (AMD EPYC)."]}}